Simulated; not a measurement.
{"formula": "CaAl9ZrO15(BO3)", "space_group": "P6_3/m", "property": "vacancy", "of": {"defect": "O vacancy", "site": ["O", "6h", 0.5525, 0.3987, 0.25], "charge": 0}, "method": {"name": "r²SCAN supercell, relaxed in a fixed cell", "program": "dft", "known_error": "In 25 pure metals the vacancy's energy was 0.3 eV from the measured one on average and up to 1.1 eV off, and O's in twelve oxides 0.8 eV and up to 1.9; no alloy or metallic compound was checked, and of magnetic compounds only two oxides, whose O vacancies were 0.3 and 0.9 eV too high."}, "notes": ["It is in a supercell of 120 atoms that repeats every 8.7 Å.", "In the compound the chemical potential of O is at most its element's, and wherever it is lower, the vacancy costs less by as much.", "Only the neutral defect was calculated, though in a crystal with a gap a charged one may cost less.", "An element's sites are numbered in the order in which the structure lists them.", "The remaining notes are on the crystal's structure and ground state.", "The gap in r²SCAN is typically 20 to 30% too narrow, by our tests."], "values": {"formation_energy_with_its_atom_put_in_its_element_eV": 6.98, "the_same_with_no_atom_moved_eV": 7.23, "element_as": "O₂ molecules", "change_of_net_moment_muB": 0.0}, "structure": {"cell": {"a": 8.723, "c": 8.463}, "sites": [["Ca", "2b", 0, 0, 0], ["Al", "6h", 0.005, 0.3371, 0.25], ["Al", "12i", 0.0182, 0.3614, 0.5782], ["Zr", "2c", "1/3", "2/3", 0.25], ["B", "2d", "2/3", "1/3", 0.25], ["O", "6h", 0.1098, 0.781, 0.25], ["O", "6h", 0.5525, 0.3987, 0.25], ["O", "12i", 0.1071, 0.8071, 0.5821], ["O", "12i", 0.118, 0.5229, 0.0927]], "relaxed_in": "r²SCAN", "starting_structure": "a calculated one from the Materials Project"}, "ground_state": {"method": "r²SCAN", "program": "dft", "energy_above_hull_meV_per_atom": 0, "magnetic_order": "none"}, "notes_on_the_results": {"notes": ["Of the sites that DFT relaxed, the cheapest is O2.", "Relaxing moves the nearest atom, B, by 0.18 Å inwards.", "The crystal's gap in r²SCAN is 5.46 eV, and the vacancy leaves 2.0 electrons in it, about 2.0 eV above the valence band.", "A learned potential (PET-OMat) gave DFT its first guesses. It finds the crystal itself ready to distort, which may be its own error, so it didn't look for other minima, and one may be lower. Also relaxed: O4, 0.03 eV higher (its largest move is Zr's 0.07 Å and its highest filled level lies about 2.9 eV above the valence band); O1, 0.31 eV higher (its largest move is Al's 0.04 Å and its highest filled level lies about 2.8 eV above the valence band); O3, 0.48 eV higher (its largest move is Al's 0.10 Å and its highest filled level lies about 2.6 eV above the valence band).", "The remaining notes are on the crystal's structure and ground state.", "The crystal's relaxation began in space group P6_3 with 60 atoms in the primitive cell, and ended within 0.03 Å of the higher symmetry of space group P6_3/m."]}, "run_times": {"this_property": ["The learned potential PET-OMat, relaxations of a supercell with a vacancy (119 atoms, 4 defect positions): 92 s on 16 vCPUs (Intel Xeon).", "r²SCAN relaxation in a fixed cell, 5 runs (18 k-points): from 64 s (119 atoms, 7 steps) to 95 s (119 atoms, 9 steps) on 16 vCPUs (AMD EPYC), summing to 6.8 min.", "r²SCAN single point, 15 runs: from 10 s (60 atoms, 36 k-points) to 1.7 min (119 atoms, 18 k-points, spin-polarised) on 16 vCPUs (AMD EPYC), summing to 16 min.", "Together these used 6.6 vCPU-hours.", "Its runs, timed or not, include those on the perfect crystal, but not any shared ones behind its element's energy."]}}